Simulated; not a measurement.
{"formula": "MgCdSe2", "space_group": "P-4m2", "property": "relaxed structure and formation energy", "method": {"name": "r²SCAN+rVV10", "program": "dft", "known_error": "On compounds with a large volume per atom in our tests, it missed measured formation enthalpies by 0.06 eV per atom and volumes by 1.7% on average. Its competing phases and elements may have used one too. Put on one zero, their energies agreed within 0.13 meV per atom in nine of ten, but about one magnetic run in fifty ended in another state."}, "notes": ["A learned potential took the relaxation's first steps, and DFT finished it. No distortion of lower symmetry was looked for, except any that an order of spins or orbitals brings, so the crystal may be unstable against one.", "The hull is built from a list of measured and predicted phases of these elements, in the same method. Most of those were relaxed by a learned potential and then loosely by DFT, which in a few left the potential's cell as it was.", "The formation energy is relative to hcp Mg, hcp Cd and trigonal Se.", "Our list of phases has no other structure of this formula, so none was compared.", "The gap in r²SCAN+rVV10 is typically 20 to 30% too narrow, by our tests."], "values": {"formation_energy_eV_per_atom": -1.086, "energy_above_hull_meV_per_atom": 14, "cohesive_energy_eV_per_atom": 3.22, "band_gap_eV": 2.04, "gap_is_direct": true, "least_direct_gap_eV": 2.04, "density_g_per_cm3": 4.5, "volume_Å3_per_atom": 27.17, "magnetic_order": "none", "dimensions_of_bonding": 3, "is_polar": false, "nearest_neighbours_Å": {"Mg–Se": 2.57, "Cd–Se": 2.64}, "neighbours": {"Mg": "4 Se at 2.57 Å [MgSe₄ tetrahedron]", "Cd": "4 Se at 2.64 Å [CdSe₄ tetrahedron]", "Se": "2 Mg at 2.57 Å and 2 Cd at 2.64 Å"}, "lowest_mixture_of_other_formulas": [{"formula": "CdSe", "space_group": "P6_3mc", "share_of_atoms": 0.5, "formation_energy_eV_per_atom": -0.726, "structure_is_from": "the Materials Project"}, {"formula": "MgSe", "space_group": "Fm-3m", "share_of_atoms": 0.5, "formation_energy_eV_per_atom": -1.473, "structure_is_from": "the Materials Project"}], "energy_above_that_mixture_meV_per_atom": 14}, "structure": {"cell": {"a": 4.263, "c": 5.982}, "sites": [["Mg", "1a", 0, 0, 0], ["Cd", "1c", 0.5, 0.5, 0.5], ["Se", "2g", 0, 0.5, 0.2389]], "relaxed_in": "r²SCAN+rVV10", "before_relaxation": {"source": "a calculated one, made by putting other elements into a structure from the Materials Project or the Crystallography Open Database and relaxing it with the learned potential PET-OMat", "space_group": "P-4m2", "cell": {"a": 4.319, "c": 6.087}, "sites": [["Mg", "1a", 0, 0, 0], ["Cd", "1c", 0.5, 0.5, 0.5], ["Se", "2g", 0, 0.5, 0.2386]]}}, "notes_on_the_results": {"notes": ["Through its 4 Se, Mg shares corners with 4 Mg (Mg–Se–Mg 112°) and 8 Cd. Through its 4 Se, Cd shares corners with 8 Mg and 4 Cd (Cd–Se–Cd 108°).", "The relaxed crystal is itself among the listed phases, one built by analogy.", "No moments survive from a start with parallel spins.", "The band gap is direct, at Γ."]}, "run_times": {"relaxation_and_ground_state": ["The learned potential PET-MAD, first guess at the structure, which DFT may not use (4 atoms): 12 s on 4 vCPUs (AMD EPYC).", "r²SCAN+rVV10 single point, 2 runs (4 atoms): 8 s (96 k-points, spin-polarised) and 8 s (360 k-points) on 4 vCPUs (AMD EPYC).", "r²SCAN+rVV10 relaxation (4 atoms, 96 k-points, 5 steps): 9 s on 4 vCPUs (AMD EPYC).", "r²SCAN+rVV10 single point with band energies, 2 runs (4 atoms, 96 k-points): 5 s (bands at 3 k-points) and 7 s (bands at 78 k-points) on 4 vCPUs (AMD EPYC).", "Together these used 3.3 vCPU-minutes."]}}